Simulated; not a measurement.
{"formula": "Cu3Sb", "space_group": "P6_3/mmc", "property": "plasma frequency and Fermi velocity", "method": {"name": "r²SCAN", "program": "The DFT code and BoltzTraP2 26.3.1", "known_error": "In our tests on 28 metals, its plasma frequencies missed the measured ones by 13% in the median and were mostly too high, most of all in the magnets Fe and FeSn, at 1.7 and 2.6 times the measured."}, "notes": ["BoltzTraP2 interpolated the bands from 360 irreducible k-points. The sums over the Fermi surface are at 300 K, without spin–orbit coupling. The plasma frequency is Drude's, unscreened. All electrons are taken to have one mean free path λ, which isn't calculated. Correlations that make electrons heavier are left out."], "structure": {"cell": {"a": 5.638, "c": 4.233}, "sites": [["Cu", "6h", 0.8487, 0.6974, 0.25], ["Sb", "2c", "1/3", "2/3", 0.25]], "relaxed_in": "r²SCAN", "starting_structure": "a calculated one from the Alexandria database"}, "values": {"plasma_frequency_eV": 5.08, "rms_fermi_velocity_1e5_m_per_s": 7.91, "resistivity_times_mean_free_path_1e-16_ohm_m2": 15.5, "lowest_plasma_frequency_eV": 4.88, "highest_plasma_frequency_eV": 5.47, "resistivity_times_mean_free_path_along_best_axis_1e-16_ohm_m2": 13.8, "resistivity_times_mean_free_path_along_worst_axis_1e-16_ohm_m2": 16.6}, "ground_state": {"method": "r²SCAN", "program": "dft", "energy_above_hull_meV_per_atom": 89, "magnetic_order": "none"}, "notes_on_the_results": {"notes": ["The plasma frequency is 4.88 eV in the ab plane and 5.47 along c, with a root mean square of 5.08. On their own k-mesh, these sums have 0.23 states per eV and atom at the Fermi level.", "The resistivity times λ is 16.6 × 10⁻¹⁶ Ω m² in the ab plane and 13.8 along c, with a harmonic mean of 15.5."]}, "run_times": {"this_property": ["r²SCAN single point with band energies, 2 runs (8 atoms, 441 k-points): 13 s (bands at 60 k-points) and 18 s (bands at 171 k-points) on 4 vCPUs (Intel Xeon).", "r²SCAN single point with band energies, 3 runs (8 atoms, 441 k-points): from 18 s (bands at 320 k-points) to 30 s (bands at 360 k-points) on 16 vCPUs (Intel Xeon), summing to 70 s.", "BoltzTraP2, band interpolation and Boltzmann transport, 3 runs (8 atoms, 6 bands): from 11 s (171 irreducible k-points) to 18 s (360 irreducible k-points) on 4 vCPUs (AMD EPYC), summing to 43 s.", "Together these used 24 vCPU-minutes."]}}